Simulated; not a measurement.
{"series": "cod* → cyclo[CH2CH2CHCHCH2CHCHCH]* + H* (cod is 1,5-cyclooctadiene, C8H12), on the clean faces of conductors", "what_changes": "the face", "about": "These values are gathered from the members' own records, and the series may have further members that aren't given here. A pair of members is compared in the methods that have both. The methods disagree on it if two put it in opposite orders, each by more than any stated margin, and it's otherwise too close to tell if one is within that margin. Signs are counted likewise. A percentage is null where the mean size is within the margin. Agreement between methods doesn't show that they're right.", "quantities": [{"quantity": "the reaction's energy, in eV", "methods_and_checks": ["Plane-wave PAW DFT. rev-vdW-DF2 made the structures and vibrations, from starts that learned potentials proposed, and r²SCAN+rVV10, optB88-vdW and RPBE are single points on those structures. optB88-vdW is close kin to rev-vdW-DF2, so their agreement shows little, and RPBE has no dispersion, so it binds large fragments too weakly. A star marks what is adsorbed. Each fragment is alone in its cell on a clean face, where a film that grows is crowded and rough. Energies are electronic, with no zero-point energy unless they say so. Against 9 binding energies of H, O and small molecules on Ru, Rh and Ir, derived from measurements, the mean absolute error was 0.33 eV (29% of the mean size) in rev-vdW-DF2, 0.49 (43%) in r²SCAN+rVV10, 0.33 (29%) in optB88-vdW and 0.29 (25%) in RPBE. In rev-vdW-DF2, all of them were too strong. RPBE's error is mostly that of NH₃ and two alkanes, which it binds too weakly or not at all. In rev-vdW-DF2, 7 differences between them of over 0.2 eV (0.61 on average) were 25% off, and 100% had the right sign. So rev-vdW-DF2 missed our pass mark (0.2 eV and 25%, with differences under 50% off and 85% right in sign). Trends between faces are barely tested. No measured case had a halogen, a precursor or a large ligand, or was on Mo or a compound."], "members": [{"member": "Cu(111)", "rev-vdW-DF2": 0.42, "r²SCAN+rVV10": 0.2, "optB88-vdW": 0.55, "RPBE": 0.69}, {"member": "Ir(100)", "rev-vdW-DF2": -0.71, "r²SCAN+rVV10": -0.87, "optB88-vdW": -0.64, "RPBE": -0.58}, {"member": "IrAl(110)", "rev-vdW-DF2": -0.01, "r²SCAN+rVV10": -0.1, "optB88-vdW": 0.05, "RPBE": 0.18}, {"member": "Pt(111)", "rev-vdW-DF2": -0.33, "r²SCAN+rVV10": -0.48, "optB88-vdW": -0.2, "RPBE": -0.11}, {"member": "PtSi(011)", "note": "cyclo[CH2CH2CHCHCH2CHCHCH]* moves an atom of the slab by 1.34 Å, so it doesn't simply lie on the face as that was cut.", "rev-vdW-DF2": -0.43, "r²SCAN+rVV10": -0.61, "optB88-vdW": -0.38, "RPBE": 0.26}, {"member": "Rh(100)", "rev-vdW-DF2": -0.54, "r²SCAN+rVV10": -0.64, "optB88-vdW": -0.49, "RPBE": -0.41}, {"member": "Rh(111)", "rev-vdW-DF2": -0.63, "r²SCAN+rVV10": -0.7, "optB88-vdW": -0.54, "RPBE": -0.46}, {"member": "Rh(211)", "rev-vdW-DF2": -0.4, "r²SCAN+rVV10": -0.5, "optB88-vdW": -0.35, "RPBE": -0.14}, {"member": "η₂-CuAl(001)", "rev-vdW-DF2": 0.24, "r²SCAN+rVV10": 0.3, "optB88-vdW": 0.18, "RPBE": 0.57}, {"member": "θ-CuAl₂(001)", "rev-vdW-DF2": 0.14, "r²SCAN+rVV10": 0.37, "optB88-vdW": 0.1, "RPBE": 0.51}, {"member": "θ-CuAl₂(101)", "rev-vdW-DF2": 0.02, "r²SCAN+rVV10": -0.22, "optB88-vdW": 0.09, "RPBE": 0.26}], "agreement": {"margin": 0.05, "all methods but RPBE": {"on_each_member's_sign": {"agree": 9, "disagree": 1, "too_close_to_tell": 1}, "on_each_pair's_order": {"agree": 45, "disagree": 3, "too_close_to_tell": 7}}, "all methods": {"on_each_member's_sign": {"agree": 8, "disagree": 3}, "on_each_pair's_order": {"agree": 42, "disagree": 7, "too_close_to_tell": 6}}, "r²SCAN+rVV10 against rev-vdW-DF2": {"on_each_member's_sign": {"agree": 9, "disagree": 0, "too_close_to_tell": 2}, "on_each_pair's_order": {"agree": 48, "disagree": 3, "too_close_to_tell": 4}, "mean_difference": -0.0927, "mean_absolute_difference_as_percent_of_the_mean_size": 41.3, "mean_absolute_difference_in_changes_between_members_as_percent_of_their_mean_size": 32.0}, "optB88-vdW against rev-vdW-DF2": {"on_each_member's_sign": {"agree": 9, "disagree": 0, "too_close_to_tell": 2}, "on_each_pair's_order": {"agree": 50, "disagree": 0, "too_close_to_tell": 5}, "mean_difference": 0.0545, "mean_absolute_difference_as_percent_of_the_mean_size": 20.7, "mean_absolute_difference_in_changes_between_members_as_percent_of_their_mean_size": 14.5}, "RPBE against rev-vdW-DF2": {"on_each_member's_sign": {"agree": 8, "disagree": 1, "too_close_to_tell": 2}, "on_each_pair's_order": {"agree": 48, "disagree": 2, "too_close_to_tell": 5}, "mean_difference": 0.273, "mean_absolute_difference_as_percent_of_the_mean_size": 77.5, "mean_absolute_difference_in_changes_between_members_as_percent_of_their_mean_size": 35.6}}}, {"quantity": "the barrier, as the rise from the reactants to the highest of them, the top and the products, in eV", "methods_and_checks": ["Plane-wave PAW DFT. rev-vdW-DF2 made the structures and vibrations, from starts that learned potentials proposed, and r²SCAN+rVV10, optB88-vdW and RPBE are single points on those structures. optB88-vdW is close kin to rev-vdW-DF2, so their agreement shows little, and RPBE has no dispersion, so it binds large fragments too weakly. A star marks what is adsorbed. Each fragment is alone in its cell on a clean face, where a film that grows is crowded and rough. Energies are electronic, with no zero-point energy unless they say so. Against 15 barriers of small molecules on Ru, Rh, Ir and NiAl, derived from measurements (three are those of functionals that match molecular beams, one of them RPBE), the mean absolute error was 0.41 eV (46% of the mean size) in rev-vdW-DF2, 0.50 (55%) in r²SCAN+rVV10, 0.35 (39%) in optB88-vdW and 0.16 (18%) in RPBE. On average rev-vdW-DF2 put the 7 from the gas 0.56 eV (77%) too low, the 5 splittings on the surface 0.29 eV (31%) too low and the 3 recombinations 0.28 eV (22%) too high. In rev-vdW-DF2, 29 differences between them of over 0.2 eV (0.87 on average) were 58% off, and 86% had the right sign. So rev-vdW-DF2 missed our pass mark (0.2 eV and 25%, with differences under 50% off and 85% right in sign). RPBE met it. Trends between faces are barely tested. No measured case had a halogen, a precursor or a large ligand, or was on Mo or a silicide."], "members": [{"member": "Cu(111)", "rev-vdW-DF2": 1.0, "r²SCAN+rVV10": 0.88, "optB88-vdW": 1.15, "RPBE": 1.26}, {"member": "Ir(100)", "rev-vdW-DF2": 0.35, "r²SCAN+rVV10": 0.33, "optB88-vdW": 0.4, "RPBE": 0.43}, {"member": "IrAl(110)", "rev-vdW-DF2": 0.8, "r²SCAN+rVV10": 0.83, "optB88-vdW": 0.88, "RPBE": 0.93}, {"member": "Pt(111)", "rev-vdW-DF2": 0.67, "r²SCAN+rVV10": 0.72, "optB88-vdW": 0.68, "RPBE": 0.73}, {"member": "PtSi(011)", "note": "cyclo[CH2CH2CHCHCH2CHCHCH]* moves an atom of the slab by 1.34 Å, so it doesn't simply lie on the face as that was cut.", "rev-vdW-DF2": 1.09, "r²SCAN+rVV10": 1.1, "optB88-vdW": 1.22, "RPBE": 1.78}, {"member": "Rh(100)", "rev-vdW-DF2": 0.13, "r²SCAN+rVV10": 0.08, "optB88-vdW": 0.21, "RPBE": 0.23}, {"member": "Rh(111)", "rev-vdW-DF2": 0.23, "r²SCAN+rVV10": 0.22, "optB88-vdW": 0.31, "RPBE": 0.35}, {"member": "Rh(211)", "rev-vdW-DF2": 0.34, "r²SCAN+rVV10": 0.29, "optB88-vdW": 0.43, "RPBE": 0.59}, {"member": "η₂-CuAl(001)", "rev-vdW-DF2": 0.92, "r²SCAN+rVV10": 0.96, "optB88-vdW": 0.94, "RPBE": 1.26}, {"member": "θ-CuAl₂(001)", "rev-vdW-DF2": 1.15, "r²SCAN+rVV10": 1.43, "optB88-vdW": 1.14, "RPBE": 1.48}, {"member": "θ-CuAl₂(101)", "rev-vdW-DF2": 0.87, "r²SCAN+rVV10": 0.79, "optB88-vdW": 0.93, "RPBE": 1.18}], "agreement": {"margin": 0.05, "all methods but RPBE": {"on_each_member's_sign": {"agree": 11, "disagree": 0}, "on_each_pair's_order": {"agree": 48, "disagree": 2, "too_close_to_tell": 5}}, "all methods": {"on_each_member's_sign": {"agree": 11, "disagree": 0}, "on_each_pair's_order": {"agree": 48, "disagree": 2, "too_close_to_tell": 5}}, "r²SCAN+rVV10 against rev-vdW-DF2": {"on_each_member's_sign": {"agree": 11, "disagree": 0}, "on_each_pair's_order": {"agree": 50, "disagree": 1, "too_close_to_tell": 4}, "mean_difference": 0.00727, "mean_absolute_difference_as_percent_of_the_mean_size": 9.8, "mean_absolute_difference_in_changes_between_members_as_percent_of_their_mean_size": 25.1}, "optB88-vdW against rev-vdW-DF2": {"on_each_member's_sign": {"agree": 11, "disagree": 0}, "on_each_pair's_order": {"agree": 50, "disagree": 1, "too_close_to_tell": 4}, "mean_difference": 0.0673, "mean_absolute_difference_as_percent_of_the_mean_size": 10.1, "mean_absolute_difference_in_changes_between_members_as_percent_of_their_mean_size": 13.2}, "RPBE against rev-vdW-DF2": {"on_each_member's_sign": {"agree": 11, "disagree": 0}, "on_each_pair's_order": {"agree": 51, "disagree": 1, "too_close_to_tell": 3}, "mean_difference": 0.243, "mean_absolute_difference_as_percent_of_the_mean_size": 35.4, "mean_absolute_difference_in_changes_between_members_as_percent_of_their_mean_size": 45.4}}}]}